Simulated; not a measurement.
{"formula": "YRh4Ga2Al", "space_group": "R-3m", "property": "surface energy and work function", "of": {"face": "(0 0 0 1)", "terminations": ["Rh, with Ga at 0.69 Å beneath it as cut", "Y, with Rh at 1.24 Å beneath it as cut"]}, "method": {"name": "r²SCAN on a slab", "program": "dft", "known_error": "In our r²SCAN tests, work functions were 0.2 eV too low on average and up to 0.7 (37 faces of 16 crystals), and five elements' mean surface energies within 21% of measurement; compounds' are untested."}, "notes": ["The surface stress is rough: in our test on one face of a metal, it went from 0.8 to 1.9 N/m with the mesh and the thickness.", "The cut breaks 24.6 Y–Rh (2.79 to 2.89 Å), 18.5 Y–Ga (3.16 Å) and 12.3 Rh–Ga (3.17 Å) bonds per nm², for the two new faces together.", "The slab's two sides differ, so its energy and stress are their means, and any pair of numbers is in the order of the terminations.", "The slab is bare and stoichiometric. A learned potential (PET-OMat) chose its cut and starting positions, from which r²SCAN relaxed it, with its middle held. A reconstruction may have been missed, and no other thickness was tried."], "structure": {"cell": {"a": 4.332, "c": 22.2}, "sites": [["Y", "3a", 0, 0, 0], ["Rh", "6c", 0, 0, 0.1302], ["Rh", "6c", 0, 0, 0.3891], ["Ga", "6c", 0, 0, 0.2464], ["Al", "3b", 0, 0, 0.5]], "relaxed_in": "r²SCAN", "starting_structure": "a calculated one from the Alexandria database", "slab": {"atoms": 16, "thickness_A": 14.8, "surface_cell": {"a": 4.33, "b": 4.33, "gamma": 120.0}}}, "values": {"mean_surface_energy_J_per_m2": 1.59, "work_function_eV": [4.54, 2.37], "mean_tensile_surface_stress_averaged_over_directions_N_per_m": 3.2, "outer_atoms_move_out_from_slab_middle_A": [{"Rh": -0.14}, {"Y": -0.01}]}, "ground_state": {"method": "r²SCAN", "program": "dft", "energy_above_hull_meV_per_atom": 41, "magnetic_order": "none"}, "notes_on_the_results": {"notes": ["Another cut of this face gives 1.54 J/m²."]}, "run_times": {"this_property": ["The learned potential PET-OMat, first guess at the structure, which DFT may not use (8 atoms): 13 s on 4 vCPUs (AMD EPYC).", "The learned potential PET-OMat, screening and relaxations of candidate slabs, 3 runs (at most 112 atoms): from 42 s (1 face) to 3.6 min (14 faces) on 16 vCPUs (AMD EPYC), summing to 5.3 min.", "r²SCAN relaxation in a fixed cell, 6 runs (cell with vacuum): from 14 s (16 atoms, 81 k-points, 5 steps) to 3.1 min (48 atoms, 25 k-points, 6 steps) on 16 vCPUs, summing to 7.4 min.", "r²SCAN single point, 8 runs: from 32 s (40 atoms, 65 k-points, cell with vacuum) to 3.8 min (48 atoms, 49 k-points, cell with vacuum) on 16 vCPUs, summing to 10 min.", "r²SCAN single point, 3 runs: from 41 s (16 atoms, 169 k-points, cell with vacuum) to 77 s (8 atoms, 1,638 k-points) on 4 vCPUs (Intel Xeon), summing to 2.7 min.", "Together these used 6.3 vCPU-hours.", "These runs were for 6 cuts of its faces together."]}}